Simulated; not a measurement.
{"formula": "ThCu4Si3", "space_group": "P4/mmm", "property": "plasma frequency and Fermi velocity", "method": {"name": "r²SCAN", "program": "The DFT code and BoltzTraP2 26.3.1", "known_error": "In our tests on 28 metals, its plasma frequencies missed the measured ones by 13% in the median and were mostly too high, most of all in the magnets Fe and FeSn, at 1.7 and 2.6 times the measured."}, "notes": ["BoltzTraP2 interpolated the bands from 160 irreducible k-points. The sums over the Fermi surface are at 300 K, without spin–orbit coupling. The plasma frequency is Drude's, unscreened. All electrons are taken to have one mean free path λ, which isn't calculated. Correlations that make electrons heavier are left out."], "values": {"plasma_frequency_eV": 5.04, "rms_fermi_velocity_1e5_m_per_s": 7.74, "resistivity_times_mean_free_path_1e-16_ohm_m2": 15.5, "lowest_plasma_frequency_eV": 3.66, "highest_plasma_frequency_eV": 5.61, "resistivity_times_mean_free_path_along_best_axis_1e-16_ohm_m2": 12.8, "resistivity_times_mean_free_path_along_worst_axis_1e-16_ohm_m2": 27.1}, "structure": {"cell": {"a": 4.068, "c": 7.49}, "sites": [["Th", "1a", 0, 0, 0], ["Cu", "4i", 0, 0.5, 0.3284], ["Si", "1b", 0, 0, 0.5], ["Si", "2h", 0.5, 0.5, 0.1592]], "relaxed_in": "r²SCAN", "starting_structure": "a calculated one from the Alexandria database"}, "ground_state": {"method": "r²SCAN", "program": "dft", "energy_above_hull_meV_per_atom": 24, "magnetic_order": "none"}, "notes_on_the_results": {"notes": ["The plasma frequency is 5.61 eV in the ab plane and 3.66 along c, with a root mean square of 5.04. On their own k-mesh, these sums have 0.25 states per eV and atom at the Fermi level.", "The resistivity times λ is 12.8 × 10⁻¹⁶ Ω m² in the ab plane and 27.1 along c, with a harmonic mean of 15.5."]}, "run_times": {"this_property": ["r²SCAN single point with band energies, 2 runs (8 atoms, 384 k-points): 14 s (bands at 72 k-points) and 15 s (bands at 160 k-points) on 4 vCPUs (Intel Xeon).", "r²SCAN single point with band energies (8 atoms, 384 k-points, bands at 320 k-points): 11 s on 16 vCPUs (Intel Xeon).", "BoltzTraP2, band interpolation and Boltzmann transport, 2 runs (8 atoms, 5 bands): 8 s (72 irreducible k-points) and 9 s (160 irreducible k-points) on 4 vCPUs (Intel Xeon).", "Together these used 6.0 vCPU-minutes."]}}